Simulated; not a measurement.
{"formula": "NiRh2Pt", "space_group": "P4/mmm", "property": "magnetic ground state among collinear orders", "method": {"name": "r²SCAN", "program": "dft", "known_error": "On metals of V to Ni other than oxides and halides in our tests, it told rightly whether a magnet has a net moment or is an antiferromagnet in 82 of 96, made strong magnets' net moments 14% too large on average, and gave moments to 13 of 22 that have no magnetic order. Its competing phases and elements may have used any of our builds. Put on one zero, their energies agreed within 0.13 meV per atom in nine of ten, but about one magnetic run in fifty ended in another state."}, "notes": ["The moments are spins alone, and a site's is that within a sphere whose radius is about 0.4 of its atom's shortest bond.", "The values with spin–orbit coupling rest on a further run, with no atom moved and the spins started along c. All the others leave it out.", "Moments that are too large can reverse the polarisation's sign, as they do in iron.", "In our tests r²SCAN made most magnetic metals' net moments too large, a few by over half. A weak moment can be several times too large, and even a large one may not be real."], "caution": "Some of these results are doubtful; see the notes after them.", "values": {"magnetic_order": "ferromagnetic", "kind_of_order_is_decided_in_this_method": true, "net_moment_μB_per_formula_unit": 2.27, "magnetisation_T": 0.49, "site_moments_μB": {"Ni": 1.04, "Rh": 0.55, "Pt": 0.25}, "spin_polarisation_at_fermi_level_percent": -37, "with_spin_orbit": {"sizes_of_spin_moments_μB": {"Ni": 1.02, "Rh": 0.55, "Pt": 0.25}, "net_spin_moment_μB_per_formula_unit": 2.26}, "without_it_on_the_same_k_points": {"sizes_of_spin_moments_μB": {"Ni": 1.04, "Rh": 0.56, "Pt": 0.26}, "net_spin_moment_μB_per_formula_unit": 2.31}, "list_of_orders": [{"order": "parallel spins", "energy_meV_per_magnetic_atom": 0}, {"order": "spins opposed in all of the Ni–Ni pairs at 3.77 Å and all at 3.81 Å (no moment on Rh)", "energy_meV_per_magnetic_atom": 36}, {"order": "spins opposed in none of the Ni–Ni pairs at 3.77 Å and all at 3.81 Å (no moment on Rh)", "energy_meV_per_magnetic_atom": 47}]}, "structure": {"cell": {"a": 3.765, "c": 3.811}, "sites": [["Ni", "1a", 0, 0, 0], ["Rh", "2e", 0, 0.5, 0.5], ["Pt", "1c", 0.5, 0.5, 0]], "relaxed_in": "r²SCAN", "starting_structure": "a calculated one from the Alexandria database"}, "ground_state": {"method": "r²SCAN", "program": "dft", "energy_above_hull_meV_per_atom": 32}, "notes_on_the_results": {"notes": ["By their coarse meshes of k-points, the list's energies can be several meV off.", "The polarisation is averaged over about 0.1 eV, and is negative since it favours the minority spin.", "This is the lowest state found from 11 collinear starts. The list's distances and energies, per Ni or Rh atom, are from rougher runs with fewer k-points, on the structure relaxed from parallel spins. With the two compared states relaxed and with the full k-points, the best other state lies 35 meV per Ni or Rh atom higher. The list leaves out further states, from +52 up."]}}